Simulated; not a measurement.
{"formula": "CrTaO4", "space_group": "C2/m", "property": "Bader charges", "method": {"name": "r²SCAN+U (U = 1 eV on Cr), with Bader's analysis of the density", "program": "our DFT code", "known_error": "In our tests on over 100 crystals, our DFT code's and VASP's mean charges of an element differed by 0.01 e in the median, and by about 0.3 e at most, in perchlorates, where our DFT code's match a calculation with all the electrons."}, "notes": ["Sites are numbered by element in the order of the structure's list, and are given only where an element's atoms differ by 0.05 e or more.", "A Bader charge is not an oxidation state: in a salt it's usually smaller, and in an alloy it also counts how the atoms share the space.", "Our own script averages the atoms' charges, and gives any maximum of the density on a bond between two like atoms of a non-metal or metalloid to those atoms.", "The values leave out spin–orbit coupling.", "The remaining notes are on the crystal's structure and ground state.", "In our tests on oxides, the gap in r²SCAN with a U missed measured ones by 0.5 eV on average, and was about as often too wide as too narrow.", "r²SCAN+U can choose the wrong magnetic order, or give one to a crystal that really has none."], "caution": "The crystal's structure or ground state is in some doubt; see the notes after the results.", "structure": {"cell": {"a": 12.336, "b": 3.877, "c": 6.581, "beta": 107.75}, "sites": [["Cr", "4i", 0.2034, 0, 0.3179], ["Ta", "4i", 0.1053, 0, 0.7269], ["O", "4i", 0.0552, 0, 0.3656], ["O", "4i", 0.1423, 0, 0.0137], ["O", "4i", 0.2602, 0, 0.6445], ["O", "4i", 0.364, 0, 0.301]], "relaxed_in": "r²SCAN+U (U = 1 eV on Cr)", "starting_structure": "a calculated one from the Alexandria database"}, "values": {"mean_charges_e": {"Cr": 1.92, "Ta": 2.99, "O": -1.23}, "charges_of_unlike_sites_e": {"O1": -1.24, "O2": -1.14, "O3": -1.26, "O4": -1.26}, "mean_basin_volumes_Å3": {"Cr": 7.8, "Ta": 9.6, "O": 14.0}}, "ground_state": {"method": "r²SCAN+U", "program": "our DFT code", "energy_above_hull_meV_per_atom": 16, "magnetic_order": "antiferromagnetic"}, "notes_on_the_results": {"notes": ["The remaining notes are on the crystal's structure and ground state.", "The crystal lies 16 meV per atom above another structure of this formula, one from the Materials Project in space group I4_1md."]}, "run_times": {"this_property": ["Our DFT code, r²SCAN+U single point with Bader charges (24 atoms, 144 k-points, spin-polarised): 23 s on 16 vCPUs (AMD EPYC)."]}}